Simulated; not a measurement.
{"formula": "MgRu6As4", "space_group": "P-6m2", "property": "optical response and colour of a metal", "method": {"name": "r²SCAN", "program": "dft", "known_error": "In our tests on 21 metals, its reflectance near 633 nm missed the measured one by 4 percentage points in the median, but by 19 to 28 in copper, TiN and AuAl₂, and in an earlier test by 38 in VN."}, "notes": ["The spectrum is that of independent particles, without local fields or spin–orbit coupling. The free electrons' damping isn't calculated, but taken as 0.1 eV. The transitions between bands are smeared by 0.1 eV, and their lifetimes, which would smooth peaks and dips, are left out.", "A reflectance is a flat surface's at normal incidence, and the colour is that of its mirror reflection in daylight. They and ε are means over polarisations. The film is free-standing and has that mean ε, and the sunlight is AM1.5G. The sphere is far smaller than the wavelength, and a value for a range is a mean over photon energy. The dip is the lowest clear local minimum from 390 to 750 nm, and its place is only rough.", "The lowest plasmon is taken as the first energy at which ε₁ rises through zero with an ε₂ under 2, or under 5 if that zero is sharp. The strongest peak of energy loss can lie far higher. Over 8 eV ε₁ often grazes zero, so the plasmon can be many eV wide, and another zero could have counted. Its energy hasn't been tested against measurement."], "structure": {"cell": {"a": 7.212, "c": 3.665}, "sites": [["Mg", "1a", 0, 0, 0], ["Ru", "3j", 0.5382, 0.4618, 0], ["Ru", "3k", 0.1972, 0.8028, 0.5], ["As", "1c", "1/3", "2/3", 0], ["As", "3k", 0.8146, 0.1854, 0.5]], "relaxed_in": "r²SCAN", "starting_structure": "a calculated one from the Alexandria database"}, "values": {"unscreened_plasma_energy_of_free_electrons_eV": 3.05, "least_unscreened_plasma_energy_over_polarisations_eV": 2.63, "polarisation_of_plasmon_and_onset": "along c", "lowest_plasmon_eV": 21.93, "interband_onset_eV": null, "reflectance_percent": {"450 nm": 44, "550 nm": 50, "633 nm": 54, "650 nm": 54}, "permittivity_at_633_nm": {"ε1": 0.44, "ε2": 22}, "dip_in_reflectance": {"wavelength_nm": 480, "reflectance_percent": 43}, "interband_ε2": {"0.5 eV": 48, "0.75 eV": 48, "1 eV": 38, "1.25 eV": 35, "1.5 eV": 29, "2 eV": 21, "3 eV": 15, "5 eV": 11}, "colour_CIELAB": {"L*": 76, "a*": 3, "b*": 7, "C*": 7}, "sunlight_absorbed_by_an_opaque_piece_percent": 45, "daylight_through_a_10_nm_film_percent": 26, "width_of_hyperbolic_range_eV": 0.0, "absorption_of_a_small_sphere_in_water_um2_per_um3": {"400 to 700 nm": 14, "700 to 1350 nm": 4.6}, "mean_interband_ε2_from_800_to_2500_nm": 40}, "ground_state": {"method": "r²SCAN", "program": "dft", "energy_above_hull_meV_per_atom": 63, "magnetic_order": "none"}, "notes_on_the_results": {"notes": ["The free electrons' plasma energy is 3.05 eV (2.6 across c and 3.8 along c). The plasmon is given for light polarised along c, where the crystal conducts best. That polarisation's ε₁ first rises through zero at 0.81 eV, but with an ε₂ of 29 that is too damped to count as a plasmon. The lowest zero that is sharp, or has little loss, is the plasmon at 21.93 eV.", "Up to 8 eV, the mean ε₂ of the transitions between bands has a local peak of 53 at 0.6 eV. For light polarised along c, the ε₂ of the transitions between bands is already over 1 at 0.3 eV, the lowest energy that is looked at, so no onset is given. A clear window, in which it stays under 1 just above the plasmon, is looked for only where the plasmon lies under 5 eV.", "At 633 nm, by axis, ε is −0.44 + 24i across c and 2.2 + 16i along c. Depending on the polarisation, it reflects 57% across c and 48% along c, a contrast of 10 points by the unrounded values.", "The absorption of a small sphere of it in water has no strong, clear peak between 0.5 and 5 eV, but rises to 43 μm² per μm³ by 5 eV. The sphere's plasmon needs ε₁ near −3.5 and a small ε₂.", "From 1.67 eV to 2.46 eV, ε₁ is negative for one polarisation and positive for another, and that is the widest of several such stretches. But to count as hyperbolic it has to be larger in size than ε₂ in both, and no such range is 0.05 eV wide. Within that stretch it comes nearest at 2.20 eV, where ε is −3.2 + 19i across c and 3.8 + 13i along c."]}, "run_times": {"this_property": ["r²SCAN single point with independent-particle optics (11 atoms, 432 k-points, 166 bands, k·p interpolation between the k-points): 1.9 min on 4 vCPUs (Intel Xeon)."]}}